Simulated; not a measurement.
{"formula": "PdSe2", "space_group": "Pbca", "property": "the paramagnet's gap, local moments and mass enhancement, from its d electrons' repulsion", "method": {"name": "DFT+DMFT, starting from the crystal as relaxed in r²SCAN+rVV10", "program": "w2dynamics 1.1.5; Quantum ESPRESSO 7.5; TRIQS 4.0.2", "settings": {"double_counting": "fixed", "kelvin": 600, "anion_u": true}, "run_in": "r²SCAN+DMFT at 600 K with a fixed double counting", "by_quantity": ["band gap: r²SCAN+DMFT at 600 K with a fixed double counting, paramagnetic"], "in_general": "Dynamical mean-field theory solves open d shells' density–density repulsion by quantum Monte Carlo, without magnetic order, spin–orbit coupling or correlations between atoms. It starts from DFT, with a fixed U lowering anions' p levels. U is from linear response (±0.5 eV), and J 70% of the atom's. Gaps are mostly within 1 eV of measurement (Fe₂O₃'s is nearly doubled), γ within about threefold. Some Mott insulators stay metallic. Its bands are r²SCAN's, or PBEsol's if that loop fails, lets a d count run away or loses a high spin. In our tests its gaps on r²SCAN's and PBEsol's bands differed by up to about 0.8 eV, either way. On r²SCAN's its γ was lower in 9 of 10 metals, typically by 15%, and so further below measurement in 8. On r²SCAN's bands over a third of the high-spin oxides of Mn, Fe and Co didn't settle, and so got no values. On PBEsol's, the fluoride MnF₂'s gap is 2 to 4 eV too narrow. Quantum ESPRESSO gives the bands and U. TRIQS gives the orbitals and lattice sums, and w2dynamics the Monte Carlo, which TRIQS repeats. Our own scripts run the loop, fit the self-energy, and derive gaps, masses and γ.", "caveats": ["A broad band may give none, though it holds many states. The gap is found from a self-energy that is continued from imaginary frequencies, so gaps that differ by under about 0.4 eV may differ only by noise.", "Hund's coupling, the double counting and the use of a U on anions were chosen here to suit measured gaps, masses and heat capacities, perhaps including this crystal's."]}, "notes": ["DFT+DMFT of the paramagnet at 600 K, by w2dynamics and TRIQS on Quantum ESPRESSO's r²SCAN bands without spin (with a GGA's pseudopotentials). The p levels are lowered by a fixed U, from linear response in other compounds: 3 eV on Se. The d shells have U from linear response in PBEsol and J at 70% of the free atom's: 5.4 and 0.70 eV for Pd. The double counting is fixed at the bands' own d counts, which holds the shells near those, in place of the density's feedback."], "structure": {"cell": {"a": 5.772, "b": 5.898, "c": 7.707}, "sites": [["Pd", "4a", 0, 0, 0], ["Se", "8c", 0.1116, 0.1186, 0.4063]], "relaxed_in": "r²SCAN+rVV10", "starting_structure": "a measured one from the Crystallography Open Database"}, "values": {"paramagnet's_state_by_DMFT_(insulator_semimetal_bad_metal_damped_metal_or_Fermi_liquid)": "insulator", "paramagnet's_gap_by_DMFT_in_eV": 0.3, "magnetic_ions'_share_of_the_states_at_the_poorer_edge_of_the_gap_by_DMFT_taken_as_0_if_there_is_no_gap_or_a_wide_band_sets_it_in_%": 0, "mass_enhancement_by_DMFT": null, "electronic_heat_capacity_coefficient_γ_by_DMFT_per_formula_unit_in_mJ/(mol_K²)": null, "paramagnet's_largest_lasting_local_moment_along_one_axis_by_DMFT_in_μB": 0, "largest_instantaneous_local_moment_along_one_axis_by_DMFT_in_μB": 0.83}, "notes_on_the_results": {"notes": ["The paramagnet is an insulator, with a gap of 0.3 eV, where the bands have a gap of 0.2 eV. In their nearest 0.5 eV, the main bodies of states are 37% Pd d on the filled side and 37% Pd d on the empty one. They begin 0.2 eV further apart than the gap's edges, so the few states that set it may be of another kind.", "Pd's d shell holds 9.16 electrons with its share of the bonds (9.09 in the bands), and that number fluctuates by ±0.65. Electrons in each orbital, lowest level first (x and y lie about along the site's four shortest bonds): dxy 1.95; dyz 1.97; dxz 1.97; dz² 1.96; dx²−y² 1.30.", "Pd's moment is 0.83 μB at any instant, as a root mean square along one axis, and 0.00 μB of that lasts rather than being screened. Its d states peak at about −2.9 and +0.7 eV from the middle of the gap. Peaks that lie over 1 eV away are rough, and may merge. A broad band may give none, though it holds many states. The gap is found from a self-energy that is continued from imaginary frequencies, so gaps that differ by under about 0.4 eV may differ only by noise."], "on_the_method": {"caveats": ["In their nearest 0.5 eV, the main bodies of states are 37% Pd d on the filled side and 37% Pd d on the empty one. They begin 0.2 eV further apart than the gap's edges, so the few states that set it may be of another kind."]}}, "run_times": {"this_calculation": ["Quantum ESPRESSO, DFPT@PBEsol linear-response Hubbard U with its ground state (12 atoms, 1 perturbed atom, coarse k- and q-meshes): 9.0 min on 16 vCPUs (AMD EPYC)."]}}